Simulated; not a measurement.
{"formula": "AgFe(CO3)2", "space_group": "R-3", "property": "dielectric response", "method": {"name": "r²SCAN+U (U = 2.5 eV on Fe) finite displacements for the vibrations and the Born charges, by forces and Berry phases, and HSE06 perturbation theory for the electronic permittivity, at 0 K, in its magnetic order and averaged over that order's domains", "program": "dft", "known_error": "In our tests of this method on magnetic insulators in which HSE06 gave a value, most of them with a U, the electronic permittivity was typically 5% from the measured one (12 crystals, whose mean errors reached 10%), and the static one typically 7% (15, many measured at room temperature, whose mean errors reached 21%)."}, "notes": ["Perturbation theory here doesn't take r²SCAN with spin, so the electronic permittivity is HSE06's, on the same structure.", "The indices and the reflectance, at normal incidence, hold well below the gap and above the vibrations, and the polarisability is by Clausius and Mossotti's relation. A single permittivity is a mean over directions, and the single index and the reflectance follow from the mean electronic permittivity. The principal indices are listed lowest first, and the birefringence is their spread.", "Tensors have x along a and y in the plane of a and b, and a Born tensor is that of the atom at its site's listed position, with a row for each direction of the field.", "The listed frequencies are harmonic, at Γ and transverse, with each degenerate set given once. Stability away from Γ wasn't calculated.", "The remaining notes are on the crystal's structure and ground state.", "A non-collinear magnetic order, of which none was calculated, may be lower.", "In our tests on oxides, the gap in r²SCAN with a U missed measured ones by 0.5 eV on average, and was about as often too wide as too narrow.", "r²SCAN+U can choose the wrong magnetic order, or give one to a crystal that really has none."], "values": {"static_permittivity": 10.2, "electronic_permittivity": 3.74, "ionic_permittivity": 6.49, "refractive_index": 1.93, "principal_refractive_indices": [1.743, 2.023, 2.023], "birefringence": 0.279, "reflectance_below_the_gap": 0.101, "electronic_polarisability_Å3_per_formula_unit": 12.4, "static_permittivity_tensor": [[12.0, 0, 0], [0, 12.0, 0], [0, 0, 6.72]], "electronic_permittivity_tensor": [[4.09, 0, 0], [0, 4.09, 0], [0, 0, 3.04]], "born_charges_e": [{"site": "Ag", "mean": 1.42, "tensor": [[1.35, 0.07, 0], [-0.07, 1.35, 0], [0, 0, 1.56]]}, {"site": "Fe", "mean": 4.1, "tensor": [[4.55, -0.58, 0], [0.58, 4.55, 0], [0, 0, 3.21]]}, {"site": "C", "mean": 2.77, "tensor": [[4.01, 0.57, 0], [-0.57, 4.01, 0], [0, 0, 0.3]]}, {"site": "O", "mean": -1.84, "tensor": [[-1.43, 0.28, 0.23], [0.48, -3.21, 0.44], [0.21, 0.29, -0.89]]}], "infrared_active_frequencies_cm-1": [100, 110, 208, 224, 312, 354, 709, 828, 1109, 1379], "permittivity_that_each_adds": [0.62, 0.76, 1.68, 0.05, 2.21, 0.38, 0.03, 0.03, 0.0, 0.72], "other_optical_frequencies_cm-1": [172, 227, 296, 363, 698, 835, 1112, 1391], "highest_polar_longitudinal_frequency_cm-1": 1558}, "structure": {"cell": {"a": 4.797, "c": 16.345}, "sites": [["Ag", "3a", 0, 0, 0], ["Fe", "3b", 0, 0, 0.5], ["C", "6c", 0, 0, 0.2366], ["O", "18f", 0.0418, 0.2861, 0.2378]], "relaxed_in": "r²SCAN+U (U = 2.5 eV on Fe)", "starting_structure": "a calculated one from the Alexandria database"}, "ground_state": {"method": "r²SCAN+U", "program": "dft", "energy_above_hull_meV_per_atom": 0, "magnetic_order": "antiferromagnetic"}, "notes_on_the_results": {"notes": ["Of the 6.49 that the ions add to the mean permittivity, 2.21 comes from the vibration at 312 cm⁻¹ (kinetic energy 62% O and 35% Fe), 1.68 from that at 208 cm⁻¹ (66% O and 32% Fe) and 0.76 from that at 110 cm⁻¹ (54% Ag and 37% O). The lowest vibration that adds 0.1 or more is at 100 cm⁻¹ (61% Ag, 22% O and 13% Fe), and adds 0.62. The polar vibrations' mean frequency, weighted by what each adds and taken over inverse squares, is 184 cm⁻¹.", "The lowest optical vibration's kinetic energy is 61% Ag, 22% O and 13% Fe, and the highest one's 74% C and 26% O.", "The structure's symmetry forbids piezoelectricity.", "For comparison, the crystal was relaxed again and calculated wholly in PBEsol, with a U of 3.5 eV on Fe. Its volume there is 1.6% smaller. Its gap on the k-mesh is then 1.05 eV. That gives a mean electronic permittivity of 5.96 and a static one of 13.4, with the lowest vibration at 103 cm⁻¹. That relaxation, and any run in PBEsol with phonons or Berry phases, count in this record's times, but not in its values."]}, "run_times": {"this_property": ["r²SCAN+U finite-difference Γ-point phonons with their ground state (20 atoms, 72 k-points, spin-polarised): 5.5 min on 16 vCPUs (Intel Xeon).", "r²SCAN+U single point with Berry-phase polarisation, 31 runs (20 atoms, 120 k-points, spin-polarised): 12 to 58 s each on 16 vCPUs, summing to 16 min.", "HSE06 single point (20 atoms, 24 k-points, spin-polarised): 44 s on 16 vCPUs (Intel Xeon).", "HSE06 DFPT permittivity and Born charges with their ground state (20 atoms, 24 k-points, further k-points of its own for the field's response, spin-polarised): 5.4 min on 32 vCPUs (Intel Xeon).", "PBEsol+U single point (20 atoms, 48 k-points, spin-polarised): 17 s on 4 vCPUs (AMD EPYC).", "PBEsol+U single point (20 atoms, 192 k-points, spin-polarised): 14 s on 16 vCPUs (AMD EPYC).", "PBEsol+U relaxation (20 atoms, 48 k-points, spin-polarised, 7 steps): 13 s on 16 vCPUs (AMD EPYC).", "PBEsol+U single point with band energies, 2 runs (20 atoms, 192 k-points, spin-polarised): 25 s (bands at 98 k-points) and 28 s (bands at 186 k-points) on 16 vCPUs (AMD EPYC).", "PBEsol+U DFPT Γ-point phonons, permittivity and Born charges with their ground state (20 atoms, 120 k-points, further k-points of its own for the field's response, spin-polarised): 96 s on 16 vCPUs (AMD EPYC).", "Together these used 9.6 vCPU-hours."]}}